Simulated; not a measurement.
{"series": "exchange with a surface group, as the site's atoms change (reaction: GeH₃SiH₃(g) + H* → GeH₃* + SiH₄(g); crystal: Ge; face: (001)-2×1; cover of the other sites: H)", "what_changes": "the site's atoms", "about": "These values are gathered from the members' own records, and the series may have further members that aren't given here. A pair of members is compared in the methods that have both. The methods disagree on it if two put it in opposite orders, each by more than any stated margin, and it's otherwise too close to tell if one is within that margin. Signs are counted likewise. A percentage is null where the mean size is within the margin. Agreement between methods doesn't show that they're right.", "quantities": [{"quantity": "the largest rise on the whole way from the reactants to the products, any desorption included, in eV", "methods_and_checks": ["Plane-wave PAW DFT on slabs in the DFT code, with no zero-point terms. A learned potential proposed the structures, r²SCAN+rVV10 converged them, and any other method is a single point on those. This sort of step hasn't been checked against measurements. Where 17 of our saddles' energies from the gas were set against experiments, mostly for small molecules on silicon and metals, r²SCAN+rVV10 was off by 0.38 eV on average (70% of their mean size), and too low in 16. On the same structures the error was 0.30 eV (55%) in rev-vdW-DF2, 0.28 eV (51%) in RPBE. RPBE has no dispersion term, so can put a state that dispersion binds, as it does a large adsorbed molecule, far too high. The methods' agreement is therefore also counted without it. A value “on a cluster” is a hybrid's on the slab, corrected to the named method on a cluster that is cut from it, and so isn't independent of that hybrid's."], "members": [{"member": "at a surface Ge atom", "note": "Its own record lists a doubt. One of its bonds parts where no saddle was located, so its value may be too low.", "r²SCAN+rVV10": 1.53, "CCSD(T) on a cluster": 1.64, "HSE06-D3(BJ)": 1.56, "rev-vdW-DF2": 1.41, "RPBE": 1.83, "ωB97M-V": 1.61}, {"member": "at a surface Sn atom next to Ge", "note": "Its own record lists a doubt.", "r²SCAN+rVV10": 1.68, "CCSD(T) on a cluster": 2.09, "HSE06-D3(BJ)": 1.77, "rev-vdW-DF2": 1.47, "RPBE": 1.72, "ωB97M-V": 2.13}], "agreement": {"margin": 0.03, "all methods but CCSD(T) on a cluster and RPBE": {"on_each_member's_sign": {"agree": 2, "disagree": 0}, "on_each_pair's_order": {"agree": 1, "disagree": 0}}, "all methods": {"on_each_member's_sign": {"agree": 2, "disagree": 0}, "on_each_pair's_order": {"agree": 0, "disagree": 1}}, "HSE06-D3(BJ) against r²SCAN+rVV10": {"on_each_member's_sign": {"agree": 2, "disagree": 0}, "on_each_pair's_order": {"agree": 1, "disagree": 0}, "mean_difference": 0.06, "mean_absolute_difference_as_percent_of_the_mean_size": 3.7, "mean_absolute_difference_in_changes_between_members_as_percent_of_their_mean_size": 40.0}, "rev-vdW-DF2 against r²SCAN+rVV10": {"on_each_member's_sign": {"agree": 2, "disagree": 0}, "on_each_pair's_order": {"agree": 1, "disagree": 0}, "mean_difference": -0.165, "mean_absolute_difference_as_percent_of_the_mean_size": 10.3, "mean_absolute_difference_in_changes_between_members_as_percent_of_their_mean_size": 60.0}, "ωB97M-V against r²SCAN+rVV10": {"on_each_member's_sign": {"agree": 2, "disagree": 0}, "on_each_pair's_order": {"agree": 1, "disagree": 0}, "mean_difference": 0.265, "mean_absolute_difference_as_percent_of_the_mean_size": 16.5, "mean_absolute_difference_in_changes_between_members_as_percent_of_their_mean_size": 246.7}, "CCSD(T) on a cluster against r²SCAN+rVV10": {"on_each_member's_sign": {"agree": 2, "disagree": 0}, "on_each_pair's_order": {"agree": 1, "disagree": 0}, "mean_difference": 0.26, "mean_absolute_difference_as_percent_of_the_mean_size": 16.2, "mean_absolute_difference_in_changes_between_members_as_percent_of_their_mean_size": 200.0}, "RPBE against r²SCAN+rVV10": {"on_each_member's_sign": {"agree": 2, "disagree": 0}, "on_each_pair's_order": {"agree": 0, "disagree": 1}, "mean_difference": 0.17, "mean_absolute_difference_as_percent_of_the_mean_size": 10.6, "mean_absolute_difference_in_changes_between_members_as_percent_of_their_mean_size": 173.3}}}, {"quantity": "the adsorption energy, in eV", "methods_and_checks": ["Plane-wave PAW DFT on slabs in the DFT code, with no zero-point terms. A learned potential proposed the structures, r²SCAN+rVV10 converged them, and any other method is a single point on those. This sort of step hasn't been checked against measurements. Where 17 of our saddles' energies from the gas were set against experiments, mostly for small molecules on silicon and metals, r²SCAN+rVV10 was off by 0.38 eV on average (70% of their mean size), and too low in 16. On the same structures the error was 0.30 eV (55%) in rev-vdW-DF2, 0.28 eV (51%) in RPBE. RPBE has no dispersion term, so can put a state that dispersion binds, as it does a large adsorbed molecule, far too high. The methods' agreement is therefore also counted without it. A value “on a cluster” is a hybrid's on the slab, corrected to the named method on a cluster that is cut from it, and so isn't independent of that hybrid's."], "members": [{"member": "at a surface Ge atom", "note": "Its own record lists a doubt.", "r²SCAN+rVV10": -0.37, "CCSD(T) on a cluster": -0.51, "HSE06-D3(BJ)": -0.57, "rev-vdW-DF2": -0.33, "RPBE": 0.37, "ωB97M-V": -0.51}, {"member": "at a surface Sn atom next to Ge", "note": "Its own record lists a doubt.", "r²SCAN+rVV10": -0.35, "CCSD(T) on a cluster": -0.46, "HSE06-D3(BJ)": -0.53, "rev-vdW-DF2": -0.31, "RPBE": 0.34, "ωB97M-V": -0.47}], "agreement": {"margin": 0.03, "all methods but CCSD(T) on a cluster and RPBE": {"on_each_member's_sign": {"agree": 2, "disagree": 0}, "on_each_pair's_order": {"agree": 0, "disagree": 0, "too_close_to_tell": 1}}, "all methods": {"on_each_member's_sign": {"agree": 0, "disagree": 2}, "on_each_pair's_order": {"agree": 0, "disagree": 0, "too_close_to_tell": 1}}, "HSE06-D3(BJ) against r²SCAN+rVV10": {"on_each_member's_sign": {"agree": 2, "disagree": 0}, "on_each_pair's_order": {"agree": 0, "disagree": 0, "too_close_to_tell": 1}, "mean_difference": -0.19, "mean_absolute_difference_as_percent_of_the_mean_size": 52.8, "mean_absolute_difference_in_changes_between_members_as_percent_of_their_mean_size": null}, "rev-vdW-DF2 against r²SCAN+rVV10": {"on_each_member's_sign": {"agree": 2, "disagree": 0}, "on_each_pair's_order": {"agree": 0, "disagree": 0, "too_close_to_tell": 1}, "mean_difference": 0.04, "mean_absolute_difference_as_percent_of_the_mean_size": 11.1, "mean_absolute_difference_in_changes_between_members_as_percent_of_their_mean_size": null}, "ωB97M-V against r²SCAN+rVV10": {"on_each_member's_sign": {"agree": 2, "disagree": 0}, "on_each_pair's_order": {"agree": 0, "disagree": 0, "too_close_to_tell": 1}, "mean_difference": -0.13, "mean_absolute_difference_as_percent_of_the_mean_size": 36.1, "mean_absolute_difference_in_changes_between_members_as_percent_of_their_mean_size": null}, "CCSD(T) on a cluster against r²SCAN+rVV10": {"on_each_member's_sign": {"agree": 2, "disagree": 0}, "on_each_pair's_order": {"agree": 0, "disagree": 0, "too_close_to_tell": 1}, "mean_difference": -0.125, "mean_absolute_difference_as_percent_of_the_mean_size": 34.7, "mean_absolute_difference_in_changes_between_members_as_percent_of_their_mean_size": null}, "RPBE against r²SCAN+rVV10": {"on_each_member's_sign": {"agree": 0, "disagree": 2}, "on_each_pair's_order": {"agree": 0, "disagree": 0, "too_close_to_tell": 1}, "mean_difference": 0.715, "mean_absolute_difference_as_percent_of_the_mean_size": 198.6, "mean_absolute_difference_in_changes_between_members_as_percent_of_their_mean_size": null}}}, {"quantity": "the reaction energy, in eV", "methods_and_checks": ["Plane-wave PAW DFT on slabs in the DFT code, with no zero-point terms. A learned potential proposed the structures, r²SCAN+rVV10 converged them, and any other method is a single point on those. This sort of step hasn't been checked against measurements. Where 17 of our saddles' energies from the gas were set against experiments, mostly for small molecules on silicon and metals, r²SCAN+rVV10 was off by 0.38 eV on average (70% of their mean size), and too low in 16. On the same structures the error was 0.30 eV (55%) in rev-vdW-DF2, 0.28 eV (51%) in RPBE. RPBE has no dispersion term, so can put a state that dispersion binds, as it does a large adsorbed molecule, far too high. The methods' agreement is therefore also counted without it. A value “on a cluster” is a hybrid's on the slab, corrected to the named method on a cluster that is cut from it, and so isn't independent of that hybrid's."], "members": [{"member": "at a surface Ge atom", "note": "Its own record lists a doubt.", "r²SCAN+rVV10": -0.4, "CCSD(T) on a cluster": -0.46, "HSE06-D3(BJ)": -0.49, "rev-vdW-DF2": -0.43, "RPBE": -0.22, "ωB97M-V": -0.43}, {"member": "at a surface Sn atom next to Ge", "note": "Its own record lists a doubt.", "r²SCAN+rVV10": -0.51, "HSE06-D3(BJ)": -0.6, "rev-vdW-DF2": -0.55, "RPBE": -0.4, "ωB97M-V": -0.54}], "agreement": {"margin": 0.03, "all methods but CCSD(T) on a cluster and RPBE": {"on_each_member's_sign": {"agree": 2, "disagree": 0}, "on_each_pair's_order": {"agree": 1, "disagree": 0}}, "all methods": {"on_each_member's_sign": {"agree": 2, "disagree": 0}, "on_each_pair's_order": {"agree": 1, "disagree": 0}}, "HSE06-D3(BJ) against r²SCAN+rVV10": {"on_each_member's_sign": {"agree": 2, "disagree": 0}, "on_each_pair's_order": {"agree": 1, "disagree": 0}, "mean_difference": -0.09, "mean_absolute_difference_as_percent_of_the_mean_size": 19.8, "mean_absolute_difference_in_changes_between_members_as_percent_of_their_mean_size": 0.0}, "rev-vdW-DF2 against r²SCAN+rVV10": {"on_each_member's_sign": {"agree": 2, "disagree": 0}, "on_each_pair's_order": {"agree": 1, "disagree": 0}, "mean_difference": -0.035, "mean_absolute_difference_as_percent_of_the_mean_size": 7.7, "mean_absolute_difference_in_changes_between_members_as_percent_of_their_mean_size": 9.1}, "ωB97M-V against r²SCAN+rVV10": {"on_each_member's_sign": {"agree": 2, "disagree": 0}, "on_each_pair's_order": {"agree": 1, "disagree": 0}, "mean_difference": -0.03, "mean_absolute_difference_as_percent_of_the_mean_size": 6.6, "mean_absolute_difference_in_changes_between_members_as_percent_of_their_mean_size": 0.0}, "RPBE against r²SCAN+rVV10": {"on_each_member's_sign": {"agree": 2, "disagree": 0}, "on_each_pair's_order": {"agree": 1, "disagree": 0}, "mean_difference": 0.145, "mean_absolute_difference_as_percent_of_the_mean_size": 31.9, "mean_absolute_difference_in_changes_between_members_as_percent_of_their_mean_size": 63.6}}}]}